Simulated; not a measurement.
{"material": "amorphous Nd₂O₃ on 4H-SiC", "family": "amorphous insulators on GaN and silicon carbide", "design": {"channel": "4H-SiC", "host": "Nd", "guest": null, "share": 0.5, "nitrogen": 0}, "what": "one cell of amorphous Nd₂O₃", "formula": "Nd38O57", "method": "Quenched from the melt with the learned potential PET-MAD, which also gave the vibrations, and relaxed with its cell in r²SCAN (our DFT code). The gap with vibrations is from one snapshot, so its difference from the gap at rest is noisy. A gap is at Γ. It passes over one filled level for every 20 anions, and up to as many empty ones that are spread over fewer than ten atoms. The optical permittivity is from r²SCAN in VASP.", "check_against_measurements": {"summary": "Barriers for holes were compared with 18 photoemission values from three groups, mostly of simple oxides on GaN. A change of insulator within one group's values was 0.63 eV off, against 1.03 eV for predicting no change, but among the metal oxides alone it was hardly better than predicting no change. Barriers for electrons failed the same check (1.6 eV off, no better than no change), and oxynitrides, the interface's own dipole and the other properties are unchecked.", "properties": {"barrier for holes": {"bar": "missed, with an error in a change of 0.63 eV, where 0.5 was allowed and predicting no change gives 1.03", "least_change_taken_as_resolved": "0.65 eV"}}, "failed": {"barrier for electrons": "an error in a change of 1.63 eV, against a bar of 0.50 and 1.60 for predicting no change"}}, "known_limit": "Against 12 measured cases on GaN and SiC, ten of this method's conduction edges were within about 0.8 eV, as often high as low. MgO's was about 3 eV too low, and that of an oxide of Al and Ti 1.5 eV too high. So a change in the barrier for electrons between insulators was no better than predicting none. Where our DFT code holds a lanthanide's 4f shell in the core, it uses pslibrary's PAW files with an added f projector. That projector was set by agreement with VASP, so a repeat in VASP isn't wholly independent.", "caveats": ["The learned potential treated Nd as La. DFT has Nd with its 4f shell in the core, so the edges leave out any 4f levels.", "By our own rule, a cell is partly crystallised if its cations' strongest Bragg peak is over half a perfect crystal's. Glassy ones have 0.15 to 0.4 of it, and some lie between.", "The hybrid's gaps of these glasses can miss those of real films by about 2 eV either way. Silica's is 9.9 eV against a measured 8.9 (Afanas'ev and Stesmans, 2000), and MgO's barriers on GaN are 2.3 eV for holes and 0.1 for electrons, against a measured 1.2 and 2.8 (Supardan and colleagues, 2019)."], "quench_ps": 13.8, "partly_crystallised": false, "density_g_cm3": 6.436, "optical_permittivity_zz": 4.156, "gap_ev": {"r2scan": 3.623, "hse06": 4.547, "dielectric_dependent_pbe0": 5.198, "dielectric_dependent_pbe0_with_vibrations": 4.744}, "cations": {"Nd": {"anions_around": 6.053, "median_bond_angstrom": 2.405}}, "largest_force_left_ev_angstrom": 0.024, "structure_from_learned_potential": {"lattice_angstrom": [[12.178, 0.0, 0.0], [0.0, 12.178, 0.0], [0.0, 0.0, 12.178]], "sites_fractional": [["Nd", 0.774, 0.438, 0.1365], ["O", 0.1432, 0.934, 0.7896], ["Nd", 0.0531, 0.7821, 0.8824], ["Nd", 0.1564, 0.3371, 0.6195], ["O", 0.778, 0.293, 0.0055], ["Nd", 0.6427, 0.1777, 0.0873], ["Nd", 0.5282, 0.9006, 0.1209], ["O", 0.256, 0.3512, 0.0061], ["O", 0.7246, 0.5717, 0.2927], ["Nd", 0.1138, 0.9631, 0.1613], ["O", 0.503, 0.8694, 0.4439], ["O", 0.4628, 0.5087, 0.302], ["O", 0.681, 0.8075, 0.2105], ["Nd", 0.1638, 0.2302, 0.8877], ["O", 0.9609, 0.5865, 0.2072], ["Nd", 0.2434, 0.5427, 0.8314], ["O", 0.1905, 0.0293, 0.3533], ["Nd", 0.0182, 0.0807, 0.4277], ["O", 0.9369, 0.7026, 0.4812], ["O", 0.674, 0.3102, 0.2298], ["O", 0.2789, 0.3514, 0.7684], ["Nd", 0.0518, 0.7066, 0.3274], ["O", 0.8615, 0.797, 0.9624], ["Nd", 0.0552, 0.4849, 0.0668], ["Nd", 0.3281, 0.8801, 0.3453], ["Nd", 0.0129, 0.5924, 0.6269], ["O", 0.1815, 0.8621, 0.0058], ["Nd", 0.3158, 0.9391, 0.8895], ["O", 0.5961, 0.0103, 0.9832], ["O", 0.6259, 0.4187, 0.4997], ["O", 0.144, 0.6319, 0.9716], ["Nd", 0.3057, 0.5637, 0.429], ["O", 0.0776, 0.4667, 0.7584], ["O", 0.5093, 0.27, 0.7331], ["Nd", 0.4073, 0.1214, 0.6828], ["O", 0.8226, 0.9742, 0.7252], ["O", 0.3508, 0.9789, 0.159], ["O", 0.7988, 0.0587, 0.0896], ["Nd", 0.5411, 0.3432, 0.3532], ["Nd", 0.0376, 0.4134, 0.3496], ["O", 0.6069, 0.0452, 0.2482], ["O", 0.4806, 0.2839, 0.0636], ["Nd", 0.7928, 0.6515, 0.8357], ["O", 0.0224, 0.2436, 0.7315], ["O", 0.1451, 0.5041, 0.5044], ["Nd", 0.3341, 0.1587, 0.1062], ["O", 0.471, 0.1403, 0.4896], ["O", 0.684, 0.6024, 0.0207], ["Nd", 0.5268, 0.7669, 0.6204], ["O", 0.4287, 0.7568, 0.2322], ["O", 0.8073, 0.9968, 0.4386], ["O", 0.9472, 0.3558, 0.1864], ["Nd", 0.944, 0.1883, 0.0792], ["O", 0.6868, 0.731, 0.5196], ["O", 0.1877, 0.8046, 0.2372], ["O", 0.9483, 0.0663, 0.9138], ["O", 0.376, 0.9142, 0.701], ["Nd", 0.4854, 0.4314, 0.6272], ["O", 0.4473, 0.5202, 0.7982], ["Nd", 0.8223, 0.6988, 0.1296], ["O", 0.6227, 0.7262, 0.7809], ["O", 0.2421, 0.151, 0.6108], ["O", 0.022, 0.3254, 0.9626], ["O", 0.9504, 0.8309, 0.2192], ["Nd", 0.3488, 0.4389, 0.1566], ["Nd", 0.81, 0.9608, 0.2483], ["O", 0.1509, 0.1289, 0.063], ["Nd", 0.2915, 0.1918, 0.4209], ["Nd", 0.4329, 0.338, 0.8902], ["O", 0.3604, 0.2704, 0.2637], ["Nd", 0.7799, 0.9689, 0.9141], ["O", 0.1026, 0.2541, 0.4371], ["Nd", 0.5236, 0.6444, 0.9283], ["Nd", 0.9054, 0.3791, 0.8259], ["O", 0.3732, 0.5606, 0.0142], ["O", 0.3507, 0.3759, 0.5037], ["Nd", 0.8485, 0.8477, 0.5744], ["O", 0.1968, 0.5255, 0.2487], ["O", 0.0308, 0.9445, 0.5651], ["O", 0.344, 0.1341, 0.8889], ["O", 0.9299, 0.7419, 0.7304], ["O", 0.9256, 0.4532, 0.4843], ["O", 0.4572, 0.6165, 0.5403], ["Nd", 0.7693, 0.545, 0.4881], ["O", 0.8986, 0.5284, 0.9636], ["O", 0.1717, 0.6968, 0.7318], ["O", 0.4199, 0.8016, 0.9794], ["Nd", 0.6051, 0.0239, 0.43], ["Nd", 0.5761, 0.6824, 0.3331], ["Nd", 0.9949, 0.0545, 0.7339], ["O", 0.9725, 0.0733, 0.2476], ["Nd", 0.1988, 0.8524, 0.6228], ["O", 0.8374, 0.5199, 0.7048], ["O", 0.2331, 0.7517, 0.4587], ["Nd", 0.281, 0.7191, 0.094]]}, "structure_after_r2scan": {"lattice_angstrom": [[11.536, -0.229, -0.035], [-0.229, 11.813, 0.424], [-0.035, 0.424, 12.124]], "sites_fractional": [["Nd", 0.7489, 0.4101, 0.0966], ["O", 0.1689, 0.0042, 0.797], ["Nd", 0.0679, 0.8184, 0.8768], ["Nd", 0.135, 0.3744, 0.6054], ["O", 0.7854, 0.2489, 0.9806], ["Nd", 0.6393, 0.1541, 0.1011], ["Nd", 0.507, 0.8798, 0.1595], ["O", 0.2935, 0.314, 0.0174], ["O", 0.7038, 0.5226, 0.2512], ["Nd", 0.1142, 0.9231, 0.156], ["O", 0.4234, 0.932, 0.5096], ["O", 0.4654, 0.4855, 0.3222], ["O", 0.6764, 0.7798, 0.2143], ["Nd", 0.1881, 0.2182, 0.8682], ["O", 0.9583, 0.5461, 0.2127], ["Nd", 0.2461, 0.5732, 0.816], ["O", 0.2084, 0.0229, 0.4231], ["Nd", 0.0183, 0.07, 0.4226], ["O", 0.8943, 0.7041, 0.4943], ["O", 0.703, 0.2656, 0.2365], ["O", 0.2759, 0.3859, 0.7668], ["Nd", 0.0217, 0.6744, 0.3384], ["O", 0.8769, 0.772, 0.9669], ["Nd", 0.0672, 0.458, 0.0688], ["Nd", 0.3079, 0.8534, 0.3738], ["Nd", 0.065, 0.6923, 0.6127], ["O", 0.202, 0.855, 0.0075], ["Nd", 0.3508, 0.9625, 0.9054], ["O", 0.4844, 0.0418, 0.0404], ["O", 0.6326, 0.5116, 0.5024], ["O", 0.1371, 0.6291, 0.9613], ["Nd", 0.2945, 0.5651, 0.3772], ["O", 0.0898, 0.5255, 0.7035], ["O", 0.5319, 0.3295, 0.7218], ["Nd", 0.4707, 0.152, 0.6846], ["O", 0.7928, 0.9985, 0.7243], ["O", 0.3155, 0.9575, 0.2057], ["O", 0.7743, 0.0166, 0.0776], ["Nd", 0.6247, 0.3532, 0.3753], ["Nd", 0.9596, 0.3703, 0.3401], ["O", 0.6051, 0.0127, 0.2648], ["O", 0.5566, 0.3368, 0.0492], ["Nd", 0.8144, 0.6343, 0.8424], ["O", 0.0245, 0.2523, 0.7286], ["O", 0.0351, 0.502, 0.4644], ["Nd", 0.3336, 0.1406, 0.1154], ["O", 0.5176, 0.1957, 0.4879], ["O", 0.683, 0.5915, 0.9975], ["Nd", 0.4982, 0.784, 0.633], ["O", 0.4176, 0.7271, 0.2639], ["O", 0.8134, 0.0009, 0.439], ["O", 0.9512, 0.3156, 0.1643], ["Nd", 0.9538, 0.1555, 0.0676], ["O", 0.6407, 0.8288, 0.5098], ["O", 0.1765, 0.7538, 0.24], ["O", 0.9556, 0.005, 0.9095], ["O", 0.4277, 0.9456, 0.737], ["Nd", 0.465, 0.4771, 0.6069], ["O", 0.4442, 0.6028, 0.7459], ["Nd", 0.813, 0.6716, 0.1348], ["O", 0.6625, 0.7603, 0.7781], ["O", 0.29, 0.1532, 0.6197], ["O", 0.0452, 0.3076, 0.9527], ["O", 0.9346, 0.8053, 0.2198], ["Nd", 0.4015, 0.4207, 0.1506], ["Nd", 0.8022, 0.9368, 0.2575], ["O", 0.1548, 0.0976, 0.0461], ["Nd", 0.3054, 0.2121, 0.432], ["Nd", 0.4464, 0.3563, 0.8872], ["O", 0.377, 0.2491, 0.2558], ["Nd", 0.7769, 0.9283, 0.9071], ["O", 0.0921, 0.2514, 0.4404], ["Nd", 0.5315, 0.6675, 0.9096], ["Nd", 0.8906, 0.3481, 0.8414], ["O", 0.3839, 0.5458, 0.9804], ["O", 0.3061, 0.4063, 0.5037], ["Nd", 0.8182, 0.8583, 0.5936], ["O", 0.2327, 0.5121, 0.1975], ["O", 0.0281, 0.9535, 0.5868], ["O", 0.3849, 0.1646, 0.8635], ["O", 0.9337, 0.7619, 0.7358], ["O", 0.8085, 0.3522, 0.4539], ["O", 0.4306, 0.6559, 0.4975], ["Nd", 0.8231, 0.5134, 0.5457], ["O", 0.8936, 0.4908, 0.9662], ["O", 0.2029, 0.7641, 0.7358], ["O", 0.4424, 0.8004, 0.9982], ["Nd", 0.6019, 0.0228, 0.4451], ["Nd", 0.5851, 0.6472, 0.3545], ["Nd", 0.9808, 0.0642, 0.729], ["O", 0.9821, 0.0452, 0.2384], ["Nd", 0.2415, 0.9588, 0.6253], ["O", 0.8125, 0.4882, 0.727], ["O", 0.1818, 0.7239, 0.4617], ["Nd", 0.2776, 0.6906, 0.0907]]}, "run_times": ["r²SCAN and HSE06 on the channel's crystal in our DFT code (8 atoms): 8 s on 16 vCPUs (Intel Xeon).", "melt, quench and vibrations of the glass with PET-MAD, 6 runs (95 atoms): 1,860 to 2,078 s each on 4 vCPUs (AMD EPYC).", "r²SCAN relaxation of the glass in our DFT code, 6 runs (95 atoms): 143 to 691 s each on 16 vCPUs (AMD EPYC, Intel Xeon).", "levels of the glass in our DFT code, once with HSE06 and twice with dielectric-dependent PBE0, 6 runs (95 atoms): 255 to 420 s each on 16 vCPUs (AMD EPYC, Intel Xeon).", "melt and quench of the insulator on the channel with PET-MAD, 10 runs (265 atoms): 585 to 1,486 s each on 16 vCPUs (AMD EPYC).", "r²SCAN relaxation of the stack in our DFT code, 10 runs (361 atoms): 249 to 399 s each on 16 vCPUs (AMD EPYC, Intel Xeon)."]}